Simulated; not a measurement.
{"property": "core-level binding energies and their shifts (XPS)", "surface": "AlN(10-10), with one NH₂ on each top Al and one H on each top N", "species": "What this step leaves on the surface.", "notation": "A star marks what is bound to the surface. The atoms before a grafted atom count the surface's hydrogens that its ligands have taken, and it may be bonded to more.", "molecules": ["TaCl₅, tantalum pentachloride", "NH₃, ammonia"], "structure_from": "r²SCAN+rVV10 in our DFT code relaxed it, after a search with a learned potential. Nothing here shows that the step occurs, and the product may have lower forms.", "series": ["Core levels after a step on several surfaces: first TaCl₅ binds at X–H and loses Cl as HCl; then NH₃ replaces the grafted group's Cl with NH₂, releasing HCl (four times); and in this step the grafted group loses NH₂ as NH₃ to another X–H, changing the surface"], "slab": "The slab was cut from the bulk crystal, with 4 bilayers and the same ending on its back. That and the lowest 2 bilayers are held. The best arrangements from annealing with the learned potential PET-MAD-S were at most 0.01 eV lower in DFT. Here its cell has 48 Al, 63 N, 40 H and Ta in all, on 0.93 nm², which makes 1.08 of the added species per nm².", "definition": "A binding energy is the energy that takes one electron out of that atom's core shell, with the other electrons relaxed and the nuclei held, as in the main line of an X-ray photoelectron spectrum (XPS). It counts from the clean face's vacuum level, with the substrate's own lines held where they are on the clean face, as spectra are aligned in practice. A measured spectrum counts from the sample's Fermi level, and so lies several eV lower, so it's the distances between the lines here, the substrate's included, that compare with one. A shift is this line less the other, so that a positive one is a higher binding energy. Its initial-state part is the change in the depth of the shell's Kohn–Sham level without a hole, and its final-state part is the rest, which is negative where the hole is better screened. Satellites, multiplets and vibrations are left out.", "method": "Plane-wave PAW DFT in VASP 6.6.1, in r²SCAN, HSE06 and PBEsol, all on that one structure, with a cutoff of 450 eV, real-space projectors, Gaussian smearing of 0.05 eV, the Γ point, and the Coulomb kernel cut off across the vacuum. The PAW files are Al_GW, N_GW, H and Ta_pv. Each energy is the difference of two self-consistent total energies, with and without the hole (ΔSCF). The hole is spherical and has no spin, and the rest of the core is frozen. The runs have no spin. The electron leaves the slab. Our own classical correction turns the thin slab, with a hole in every cell, into a thick solid with one hole. It treats the hole as a charge in a layered dielectric (after Komsa and Pasquarello, Phys. Rev. Lett. 110, 095505, 2013), whose permittivity is the slab's own answer to a field in r²SCAN. With a hole the bands' fillings are held, with few or no empty bands, so VASP's warnings of too few bands and of their order are expected. The energy is minimised until a step gains under 3 meV, or for at most 16 steps (twice, if those still gain over 30), in PBEsol from the ground state's orbitals, and then in each other functional from the last one's. That aims at the state which grows out of the ground state, though where the hole pulls an empty level down, electrons can drift into it. Charges are Bader's, from critic2, and count the hole's own. They're only a rough guide to a shift, since a hole makes its atom's basin swell, and the border between two atoms of one element moves easily. So a species' gain of Bader electrons overstates what the hole draws from the slab, most of all where its atom is bonded to the surface. A bond here is a distance within about 0.4 Å of the sum of two covalent radii.", "scale": "The calculation gives only differences, so each functional is made to match one measured line of each element, which no shift depends on: Ta 4f7/2 at 21.6 eV from the Fermi level in tantalum (as given by the X-Ray Data Booklet), with HSE06 made to match r²SCAN on TaCl5 gas instead; N 1s at 405.52 eV in NH3 gas (as given by Jana and Herbert, 2023); Al 2p3/2 at 72.7 eV from the Fermi level in aluminium (as given by Preobrajenski et al., 2021), with HSE06 made to match r²SCAN on AlCl3 gas instead. ", "known_errors": "Our lab check was on OH, water and small molecules on oxides, half of them on TiO₂. r²SCAN missed 14 measured shifts between two lines of one element in one sample by 0.30 eV on average, or 11% of their mean size (HSE06 by 0.31 eV and PBEsol by 0.29 eV), and by 1.1 at most, and had the right sign in 14 of the 14 of 0.2 eV or more. It missed 4 distances between lines of unlike elements by 0.34 eV on average, or 0.16% (HSE06 by 0.26 eV and PBEsol by 0.53 eV), and by 0.5 at most. That met our own marks. It had no case like this one, with such a species on this sort of substrate, so these values' errors may be larger. A transition metal's own line in a compound is less sure: r²SCAN missed 6 measured shifts of Ti, Cr, Fe and Co between gases by 0.45 eV on average, or 18% (HSE06 by 0.30 eV). The scale of Ta and Al is set in a metallic crystal, and carries over to other materials less well. On such scales r²SCAN's binding energies of gases were off from measurements by -0.1 to +0.1 eV for Sn, -1.2 to -0.3 eV for Ti, -1.1 to -0.3 eV for Cr, +0.3 to +0.4 eV for Fe and +0.2 to +0.9 eV for Co (at most 0.3%), and no other element was tested. A distance between such a line and another element's has that error too, and shifts between like compounds should be surer. On the molecules by which we chose the PAW files, r²SCAN's shifts differed on average from those of all-electron PySCF, whose whole core relaxes, by 0.19 eV for Ta (6%; 3 molecules; 0.07 eV in the final-state part alone), 0.04 eV for N (1%; 8 molecules; 0.02 eV in the final-state part alone) and 0.15 eV for Al (6%; 6 molecules; 0.09 eV in the final-state part alone). In tests on a few insulators and semiconductors, a line moved by 0.03 eV on average and 0.16 at most with the holes twice as far apart, at the same coverage (21 holes, in PBEsol); by 0.03 eV on average and 0.10 at most with a thicker slab (9 holes, in PBEsol); by 0.01 eV on average and 0.08 at most with a finer k-mesh (15 holes, in PBEsol); by 0.03 eV on average and 0.13 at most with a cutoff of 600 eV and exact projectors (9 holes, in r²SCAN). Between our thin slabs of one compound, the distance of the substrate's own lines from each other varies by up to about 0.4 eV (0.7 in SrTiO₃). No shift of a surface species from a free molecule was checked against measurements, and such a one also has the error of the face's vacuum level. The lines are for this coverage, and include the field of the species in the other cells. In three PBEsol tests outside metals, a quarter of the coverage moved a line by 0.14 to 0.37 eV, or 14 to 27% of the species' change to the vacuum level. A line also depends on its structure: bonds 0.02 Å shorter moved one molecule's Hf 4f by 0.22 eV.", "substrate": {"about": "Its own lines are of a hole on one atom near the clean slab's middle, which is only 6 Å under its outermost atoms, moved by their initial-state shifts to the mean of that element's atoms there.", "binding_energy_eV": {"Al 2p3/2": {"r²SCAN": 77.44, "HSE06": 77.36, "PBEsol": 77.21}, "N 1s": {"r²SCAN": 400.87, "HSE06": 400.94, "PBEsol": 400.94}}, "electronic_permittivity_in_the_slab's_middle_in_r²SCAN": 4.1, "change_of_the_vacuum_level_from_the_clean_face's_in_r²SCAN_eV": -0.71}, "lines": [{"line": "Ta 4f7/2", "atom": "Ta1", "which_is": "Ta in H7N3Ta, bonded to 3 N, and to 2 N of the surface", "atoms_like_it_with_itself": 1, "bond_lengths_ang": {"N": [2.02, 2.02, 2.59], "surface N": [1.8, 1.98]}, "height_over_the_clean_face's_outermost_heavy_atom_ang": 1.2, "binding_energy_eV": {"r²SCAN": 28.42, "HSE06": 28.27, "PBEsol": 27.93}, "shifts": [{"from": "free TaCl5's Ta bonded to 5 Cl", "eV": {"r²SCAN": -5.43, "HSE06": -5.57, "PBEsol": -5.32}, "initial-state_part_in_r²SCAN_eV": -4.56, "final-state_part_in_r²SCAN_eV": -0.87}], "in_r²SCAN": {"bader_charge_without_and_with_the_hole_e": [2.5, 2.31], "species'_gain_of_bader_electrons_with_the_hole": 0.72, "correction_for_the_hole's_images_already_included_eV": 4.07}}, {"line": "N 1s", "atom": "N2", "which_is": "N in H7N3Ta, bonded to 2 H and Ta", "atoms_like_it_with_itself": 2, "bond_lengths_ang": {"H": [1.01, 1.01], "Ta": [2.02]}, "height_over_the_clean_face's_outermost_heavy_atom_ang": 2.6, "binding_energy_eV": {"r²SCAN": 402.37, "HSE06": 402.4, "PBEsol": 402.34}, "shifts": [{"from": "the substrate's own line", "eV": {"r²SCAN": 1.5, "HSE06": 1.46, "PBEsol": 1.4}, "initial-state_part_in_r²SCAN_eV": 0.52, "final-state_part_in_r²SCAN_eV": 0.98}, {"from": "free NH3's N bonded to 3 H", "eV": {"r²SCAN": -3.15, "HSE06": -3.12, "PBEsol": -3.18}, "initial-state_part_in_r²SCAN_eV": -0.52, "final-state_part_in_r²SCAN_eV": -2.63}], "in_r²SCAN": {"bader_charge_without_and_with_the_hole_e": [-1.39, -1.26], "species'_gain_of_bader_electrons_with_the_hole": 0.27, "range_of_the_like_atoms'_initial-state_shifts_from_this_one_eV": [0.0, 0.06], "correction_for_the_hole's_images_already_included_eV": 4.36}}, {"line": "N 1s", "atom": "N3", "which_is": "N in H7N3Ta, bonded to 3 H and Ta", "atoms_like_it_with_itself": 1, "bond_lengths_ang": {"H": [1.01, 1.01, 1.01], "Ta": [2.59]}, "height_over_the_clean_face's_outermost_heavy_atom_ang": 2.8, "binding_energy_eV": {"r²SCAN": 405.47, "HSE06": 405.52, "PBEsol": 405.29}, "shifts": [{"from": "the substrate's own line", "eV": {"r²SCAN": 4.6, "HSE06": 4.58, "PBEsol": 4.35}, "initial-state_part_in_r²SCAN_eV": 2.53, "final-state_part_in_r²SCAN_eV": 2.07}, {"from": "free NH3's N bonded to 3 H", "eV": {"r²SCAN": -0.05, "HSE06": 0.0, "PBEsol": -0.23}, "initial-state_part_in_r²SCAN_eV": 1.5, "final-state_part_in_r²SCAN_eV": -1.55}], "in_r²SCAN": {"bader_charge_without_and_with_the_hole_e": [-1.25, -1.26], "species'_gain_of_bader_electrons_with_the_hole": 0.22, "correction_for_the_hole's_images_already_included_eV": 4.44}}, {"line": "N 1s", "atom": "N4", "which_is": "surface N bonded to H and Al, and to Ta of the species", "atoms_like_it_with_itself": 1, "bond_lengths_ang": {"H": [1.02], "Al": [1.83], "species Ta": [1.98]}, "hydrogen_bonds": ["accepted from N, 2.34 Å from the H", "donated to N, 2.18 Å from the H"], "height_over_the_clean_face's_outermost_heavy_atom_ang": 0.0, "binding_energy_eV": {"r²SCAN": 400.68, "HSE06": 400.73, "PBEsol": 400.76}, "shifts": [{"from": "the substrate's own line", "eV": {"r²SCAN": -0.18, "HSE06": -0.21, "PBEsol": -0.18}, "initial-state_part_in_r²SCAN_eV": -0.35, "final-state_part_in_r²SCAN_eV": 0.17}], "in_r²SCAN": {"bader_charge_without_and_with_the_hole_e": [-1.72, -1.43], "correction_for_the_hole's_images_already_included_eV": 3.99}}, {"line": "N 1s", "atom": "N5", "which_is": "surface N bonded to Al, and to Ta of the species", "atoms_like_it_with_itself": 1, "bond_lengths_ang": {"Al": [1.81], "species Ta": [1.8]}, "hydrogen_bonds": ["accepted from N, 2.24 Å from the H", "accepted from N, 2.24 Å from the H"], "height_over_the_clean_face's_outermost_heavy_atom_ang": 0.0, "binding_energy_eV": {"r²SCAN": 399.91, "HSE06": 399.98, "PBEsol": 400.1}, "shifts": [{"from": "the substrate's own line", "eV": {"r²SCAN": -0.96, "HSE06": -0.96, "PBEsol": -0.84}, "initial-state_part_in_r²SCAN_eV": -0.76, "final-state_part_in_r²SCAN_eV": -0.2}], "in_r²SCAN": {"bader_charge_without_and_with_the_hole_e": [-1.64, -1.31], "correction_for_the_hole's_images_already_included_eV": 4.04}}], "agreement_of_the_functionals": {"shifts_whose_sign_they_agree_on": 6, "shifts_whose_sign_they_disagree_on": 0, "other_shifts_within_0.1_eV_of_zero_in_one_or_more": 1, "their_mean_span": "0.15 eV, or 7% of the shifts' mean size"}, "clean_face's_top_atoms'_binding_energies_in_r²SCAN_eV": ["N bonded to 2 H and Al, 0.0 Å deep: 401.86", "N bonded to H and 3 Al, 1.8 Å deep: 401.85", "N bonded to 4 Al, 2.7 Å deep: 400.91"], "structure": {"about": "In Å, with z along the outward normal. The atoms with lines are numbered, and the rest of the species and the slab's nearest atoms follow.", "cell_ang": [[10.556, 0.0, 0.0], [-4.685, 8.773, 0.0], [0.0, 0.0, 28.0]], "atoms": ["Ta1 0.00 0.00 0.00", "N2 -1.02 1.05 1.38", "N3 1.86 0.73 1.64", "N4 1.22 1.02 -1.17", "N5 -1.28 -0.42 -1.20", "H 2.77 0.53 1.23", "H 1.79 1.74 1.69", "H 1.87 0.38 2.59", "H -2.01 1.26 1.29", "H -0.66 1.54 2.19", "N 0.79 -1.79 0.48", "H 1.49 -1.94 1.20", "H 0.56 -2.68 0.06", "H 2.13 1.33 -0.84", "Al -1.75 0.01 -2.90", "Al 0.95 1.47 -2.92", "H 0.28 -4.84 -0.42", "H -3.19 -1.54 -0.85", "H -0.52 -2.32 -2.09", "H 2.21 -0.90 -2.08", "H 3.06 -2.94 -0.45", "H 1.87 -4.67 -0.82", "N 0.94 -4.88 -1.18", "H -0.14 3.45 -2.06", "N -0.13 0.25 -3.87", "H -2.86 2.03 -2.07", "N 0.06 3.15 -3.03", "H 3.50 3.10 -0.45", "N 2.60 1.72 -3.84", "N -0.33 -2.71 -3.02", "N -2.66 1.67 -3.01", "N 3.96 2.49 -1.13", "N 2.40 -1.24 -3.02", "N -4.08 -1.92 -1.18", "N -2.87 -1.21 -3.83", "N 3.64 -3.36 -1.16", "Al 0.57 -4.37 -2.89"]}, "run_times": ["the ground state of a slab in VASP, in PBEsol and then r²SCAN and then HSE06, with its answer to a field (152 atoms): 1,017 s on 16 vCPUs (Intel Xeon).", "a core hole of a slab in VASP, in PBEsol and then r²SCAN and then HSE06, 5 runs (152 atoms): 496 to 733 s each on 16 vCPUs (AMD EPYC, Intel Xeon)."]}